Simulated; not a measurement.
{"formula": "CsO2", "space_group": "I4/mmm", "property": "relaxed structure and ground state", "method": {"name": "rev-vdW-DF2", "program": "VASP 6.6.1", "in_general": "The crystal is relaxed with density functional theory in VASP, a plane-wave PAW code, using rev-vdW-DF2, a nonlocal van der Waals functional, with spin. DFT starts from a learned potential's guess (PET-MAD or PET-OMat) where that lies near the starting structure, and from the starting structure too where the guess goes far. A few collinear magnetic orders are tried wherever a moment survives, and the relaxation keeps the starting symmetry unless such an order lowers it. All this is at 0 K, for perfectly ordered crystals, without zero-point energy, spin–orbit coupling or a Hubbard U. VASP gives the energies, forces and stresses, and our own optimiser moves the atoms and the cell, with the stress corrected for the finite cutoff.", "caveats": ["The ground state's runs didn't search the filling of the open d or f shell, so a state of lower energy, perhaps with a gap, may have been missed."]}, "structure": {"cell": {"a": 4.353, "c": 7.251}, "sites": [["Cs", "2a", 0, 0, 0], ["O", "4e", 0, 0, 0.4073]], "relaxed_in": "rev-vdW-DF2", "starting_structure": "a calculated one from the Materials Project", "before_relaxation": {"space_group": "I4/mmm", "cell": {"a": 4.366, "c": 7.254}, "sites": [["Cs", "2a", 0, 0, 0], ["O", "4e", 0, 0, 0.4077]]}}, "values": {"volume_Å3_per_atom": 22.9, "density_g_per_cm3": 3.99, "formation_energy_eV_per_atom": -1.003, "band_gap_eV": 0.0, "magnetic_order": "ferromagnetic", "net_spin_moment_μB_per_formula_unit": 1.0, "largest_atomic_spin_moment_μB": 0.32}, "notes_on_the_results": {"notes": ["Relaxed CsO₂: space group I4/mmm, 3 atoms in the primitive cell, 22.90 Å³ per atom, 3.99 g/cm³", "Neighbours: Cs has 10 O (2 at 2.95 and 8 at 3.15 Å). O has 1 O at 1.34 Å and 5 Cs (1 at 2.95 and 4 at 3.15 Å).", "Formation energy: −1.003 eV per atom, from bcc Cs (space group Im-3m) and O₂ molecules.", "Magnetism: ferromagnetic, with a net moment of 1.00 μB per formula unit (μ₀M = 0.170 T). The moments within atomic spheres, whose radii are about 0.4 of each atom's shortest bond and so grow with it, are O 0.32 μB.", "This is the lowest state found from six collinear starts. On the structure relaxed from parallel spins, rougher runs with fewer k-points give the states these energies in meV per O, by the share of O–O pairs that are opposed: parallel, 0; half at 3.83 Å, half at 4.35 Å and 3/5 at 7.25 Å, +18.5; half at 3.83 Å, all at 4.35 Å and 2/5 at 7.25 Å, +27; all at 3.83 Å, none at 4.35 Å and 4/5 at 7.25 Å, +43. With each relaxed and with the full k-points, the best other state lies 8.5 meV per O higher. The list leaves out further states, from +61 up.", "Band gap (rev-vdW-DF2): none, so it is a metal. The density of states at the Fermi level, averaged over about 0.1 eV, is 1.21 per eV per atom. Its spin polarisation is 100%, in favour of the minority spin. It is a half-metal: the majority spin has a gap of 4.39 eV, with the Fermi level 0.82 eV above the gap's lower edge. But its O₂ or O₃ groups have unpaired electrons, which rev-vdW-DF2 spreads into a band. The superoxides of K, Rb and Cs are really insulators (Kováčik et al., 2012, arXiv:1206.1423), and this crystal may well be one too."]}, "run_times": {"this_calculation": ["VASP, rev-vdW-DF2 single point, 10 runs: from 12 s (3 atoms, 200 k-points, light settings) to 13 min (12 atoms, 128 k-points, spin-polarised, light settings) on 16 vCPUs, summing to 21 min.", "The learned potential PET-OMat, finite-difference Hessian to precondition DFT's relaxation, 4 runs: from 11 s to 12 s (both of those: 3 atoms) on 4 vCPUs (AMD EPYC), summing to 45 s.", "VASP, rev-vdW-DF2 relaxation, 4 runs (spin-polarised): from 69 s (3 atoms, 7×7×7 k-mesh, 4 steps) to 9.3 min (6 atoms, 144 k-points, 6 steps) on 16 vCPUs, summing to 18 min.", "VASP, rev-vdW-DF2 single point with band energies (3 atoms, 12×12×12 k-mesh, bands at 166 k-points, spin-polarised): 1.7 min on 16 vCPUs (AMD EPYC).", "Together these used 11 vCPU-hours."]}}